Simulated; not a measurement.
{"formula": "BaS", "space_group": "Fm-3m", "property": "an insulator's gap by self-consistent GW, with excitons in the screening", "method": {"name": "QSGW with the vertex, starting from the crystal as relaxed in r²SCAN+rVV10", "program": "VASP 6.6.1; our DFT code", "as_run": ["QSGW with the vertex, by VASP on top of our DFT code's G₀W₀, on the structure that r²SCAN+rVV10 relaxed in our DFT code, without spin–orbit coupling or phonons. Starting from HSE06, the levels and orbitals are iterated in both G and the screening, first plainly and then with the attraction between electrons and holes in the screening."], "by_quantity": ["band gap, least direct gap: QSGW with the vertex"], "in_general": "Quasiparticle self-consistent GW, with a vertex that adds the attraction between electrons and holes to its screening, and so removes most of plain QSGW's excess. A like method missed measured gaps by 0.3 eV on average over 101 crystals (Großmann and colleagues, 2025). Spin–orbit coupling and phonons, which both narrow gaps, are left out. Our DFT code calculates the first step and VASP the further cycles. Our own scripts extrapolate the first step in plane waves and k-points, add the cycles' change, corrected for their coarse mesh, and interpolate onto denser bands.", "caveats": ["The vertex's step is from 16 k-points, with 8 filled bands and 78 empty ones. The numerical error is about ±0.14 eV, its largest part from the vertex's bands and cycles."]}, "notes": ["QSGW with the vertex, by VASP on top of our DFT code's G₀W₀, on the structure that r²SCAN+rVV10 relaxed in our DFT code, without spin–orbit coupling or phonons. Starting from HSE06, the levels and orbitals are iterated in both G and the screening, first plainly and then with the attraction between electrons and holes in the screening.", "The attraction between electrons and holes makes the electrons screen more strongly, and that is what narrows the gap."], "structure": {"cell": {"a": 6.392}, "sites": [["Ba", "4a", 0, 0, 0], ["S", "4b", 0.5, 0.5, 0.5]], "relaxed_in": "r²SCAN+rVV10", "starting_structure": "a measured one from the Crystallography Open Database"}, "values": {"band_gap_by_QSGW_with_the_vertex_in_eV": 4.05, "least_direct_gap_by_QSGW_with_the_vertex_in_eV": 4.17}, "notes_on_the_results": {"notes": ["Band gap by QSGW with the vertex: 4.05 eV, indirect, from Γ to X. The least direct gap is 4.17 eV, at X.", "Between the two edge states HSE06 gives a gap of 3.12 eV, one step of GW from it gives 4.09, QSGW gives 4.59 and QSGW with the vertex gives 4.05."], "on_the_method": {"uncertainty_of_the_calculation": {"band gap": "0.14 eV"}}}, "run_times": {"this_calculation": ["Our DFT code, G₀W₀@HSE06 quasiparticle energies with their ground state, 2 runs (2 atoms, 156 bands, 100 eV screening cutoff): 15 s (3×3×3 k-mesh) and 26 s (4×4×4 k-mesh) on 4 vCPUs (Intel Xeon).", "Our DFT code, G₀W₀@r²SCAN quasiparticle energies with their ground state, 3 runs (2 atoms, 2×2×2 k-mesh): from 2 s (156 bands, 100 eV screening cutoff) to 94 s (1,194 bands, 400 eV screening cutoff) on 4 vCPUs (Intel Xeon), summing to 1.9 min.", "Our DFT code, G₀W₀@r²SCAN quasiparticle energies with their ground state (2 atoms, 2×2×2 k-mesh, 2,187 bands, 600 eV screening cutoff): 3.2 min on 16 vCPUs (Intel Xeon).", "Our DFT code, r²SCAN+rVV10 single point with band energies (2 atoms, 5×5×5 k-mesh, bands at 7 k-points): 2 s on 4 vCPUs (AMD EPYC)."]}}